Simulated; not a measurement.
{"formula": "LiBaNpF8", "space_group": "I-4", "property": "refractive index and optical absorption", "method": {"name": "r²SCAN by independent particles, moved to HSE06's gap, without excitons, local fields, phonons or spin–orbit coupling", "program": "dft", "known_error": "In our test on PbTe, whose gap spin–orbit coupling nearly closes, this method falsely made it a solar cell of 28% efficiency."}, "notes": ["Spin–orbit coupling, which is left out, splits a partly filled f shell, and may change the gap and this spectrum markedly.", "The onsets share the error of HSE06's gap. We have no test on such magnets, and in our tests on four magnetic dioxides of actinides HSE06 missed the measured gap by 0.3 eV on average.", "Coordinates of k are in the reciprocal axes of the conventional cell.", "The remaining notes are on the crystal's structure and ground state.", "A partly filled 5f shell has several states in r²SCAN, and a calculation can end in one that is up to 0.1 eV per atom above the lowest, with another gap and another ranking of the magnetic orders.", "The ground state's moments on neptunium are the spins alone, without the orbital moments that spin–orbit coupling brings. The real moments on neptunium, and their order, may be quite different, or they may vanish.", "r²SCAN puts the filled 5f levels of neptunium too high and the empty ones too low, so the real gap may be much wider than r²SCAN's, as it was by 1.5 to 2 eV in our tests of three dioxides.", "The ground state's two gaps alone don't show whether spin–orbit coupling has inverted the bands.", "With spin–orbit coupling a gap in r²SCAN is usually too narrow, unless the bands are inverted, so it needn't be nearer the real one than the gap without.", "r²SCAN can choose the wrong magnetic order, or give one to a crystal that really has none."], "caution": "Some of these results are doubtful; see the notes after them.", "values": {"refractive_index_at_long_wavelengths": 1.56, "electronic_permittivity": 2.42, "refractive_index_at_589_nm": 1.58, "refractive_index_at_589_nm_by_polarisation": {"across c": 1.56, "along c": 1.61}, "birefringence_at_long_wavelengths": 0.052, "birefringence_at_589_nm": 0.058, "abbe_number": 38, "onset_of_direct_absorption_at_1_per_μm_eV": 3.41, "onset_above_band_gap_eV": 0.34, "onset_of_direct_absorption_at_10_per_μm_eV": 5.33, "direct_absorption_at_589_nm_per_μm": 0, "efficiency_of_an_ideal_solar_cell_0.5_μm_thick_by_direct_absorption_percent": 0.5}, "structure": {"cell": {"a": 5.251, "c": 12.539}, "sites": [["Li", "2a", 0, 0, 0], ["Ba", "2c", 0, 0.5, 0.25], ["Np", "2b", 0, 0, 0.5], ["F", "8g", 0.1494, 0.2117, 0.6366], ["F", "8g", 0.1794, 0.7211, 0.0608]], "relaxed_in": "r²SCAN", "starting_structure": "a calculated one, made by putting other elements into a structure from the Materials Project or the Crystallography Open Database and relaxing it with the learned potential PET-OMat"}, "ground_state": {"method": "r²SCAN", "program": "dft", "energy_above_hull_meV_per_atom": 35, "magnetic_order": "ferromagnetic", "kind_of_order_is_decided_in_this_method": false}, "notes_on_the_results": {"notes": ["Spin–orbit coupling takes much of r²SCAN's gap, so this spectrum, which lacks it, may be far from the real one.", "Every transition is moved up by 2.33 eV, which makes the least direct gap 3.11 eV, as in HSE06. The band gap in HSE06 is 3.08 eV, and without phonons nothing is absorbed between the two.", "The transition across r²SCAN's least direct gap, at a point near k = (0.11, 0.31, 0), is forbidden or nearly so: its Kane energy 2|p|²/m is under 0.01 eV. No transition at that point up to 3.0 eV higher has a mean Kane energy of 1 eV.", "Direct absorption that is under 1 per μm, but can still matter in a thick piece, begins at the least direct gap of 3.11 eV.", "Some polarisation reaches 1 per μm at 3.40 eV, and each has done so by 4.39 eV. But they don't all reach it at once until 4.94 eV. By axis, it is first reached at 4.39 eV across c and 3.40 eV along c.", "Up to 10 eV, the mean ε₂, smoothed by 0.1 eV, has 5 peaks, of which the lowest in energy and the most prominent are 0.93 at 5.4 eV, 1.6 at 6.4 eV, 1.9 at 7.6 eV and 1.4 at 8.6 eV.", "Sunlight (AM1.5G) offers 1.5 mA/cm² above the band gap of 3.08 eV, of which a film 500 nm thick on a mirror, with no reflection at its front, absorbs 0.2. With only the radiative loss of a perfect absorber with that gap, a film's efficiency would be 0.5%. That is as uncertain as the absorption near the edge.", "The shift exceeds the gap that it corrects, so the strength of the absorption near the edge is uncertain. Where that absorption is strong, the index is uncertain too, even at long wavelengths. In a magnet one shift for all transitions is crude, and those within an ion's own shell, which colour many such crystals, are missing. With Np, spin–orbit coupling could lower the edge by anything from almost nothing to about 1.2 eV, and no value from this spectrum is corrected for that. If p, d or f levels of Np form a band edge, spin–orbit coupling mixes them, which can brighten a weak or forbidden transition, though not one that parity forbids, and can shrink the spread between polarisations. r²SCAN misplaces the f levels of Np, so the transitions from or to them are unreliable.", "The remaining notes are on the crystal's structure and ground state.", "The magnetic order is undecided, since the lowest states are too close to rank with confidence."]}, "run_times": {"this_property": ["HSE06 single point with band energies, 2 runs (11 atoms, 4×4×4 k-mesh, bands at 3 k-points, spin-polarised): 80 s to 11 min each on 16 vCPUs.", "PBEsol+U single point, 2 runs (11 atoms, 16 k-points, spin-polarised): 14 to 18 s each on 4 vCPUs (Intel Xeon).", "PBEsol+U search for the lowest filling of the orbitals (11 atoms, 16 k-points, spin-polarised, light settings): 61 s on 4 vCPUs (Intel Xeon).", "r²SCAN single point with independent-particle optics, 2 runs (11 atoms, 256 k-points, spin-polarised): 94 s (1 k-point for the optics, 33 empty bands) and 10 min (54 empty bands, k·p interpolation between the k-points) on 4 vCPUs (Intel Xeon).", "Together these used 4.1 vCPU-hours."]}}